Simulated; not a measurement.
{"formula": "Rh2ZnSn4", "space_group": "R-3m", "property": "relaxed structure and formation energy", "method": {"name": "r²SCAN", "program": "dft", "known_error": "On alloys and other crystals with few anions or none in our tests, it missed measured formation enthalpies by 0.05 eV per atom and volumes by 1.5% on average. Its competing phases and elements may have used any of our builds. Put on one zero, their energies agreed within 0.13 meV per atom in nine of ten, but about one magnetic run in fifty ended in another state."}, "notes": ["A learned potential took the relaxation's first steps, and DFT finished it. No distortion of lower symmetry was looked for, except any that an order of spins or orbitals brings, so the crystal may be unstable against one.", "The values with spin–orbit coupling rest on a further run, with no atom moved. All the others leave it out.", "The hull is built from a list of measured and predicted phases of these elements, in the same method. Most of those were relaxed by a learned potential and then loosely by DFT, which in a few left the potential's cell as it was.", "In our tests the cohesive energies of 22 transition metals missed by 0.4 eV per atom on average, and a compound carries its elements' errors in proportion.", "The states at the Fermi level are averaged over about 0.1 eV.", "A label such as Sn1 counts that element's sites, in the structure's order.", "The formation energy is relative to fcc Rh, hcp Zn and grey Sn.", "Our list of phases has no other structure of this formula, so none was compared.", "r²SCAN puts grey tin, the reference for Sn, about 0.1 eV per atom too far below white tin, the metal (against the real difference in Mehl et al., arXiv:2010.07168). So a metal's formation energy can be about 0.1 eV too high for each Sn atom, as our fit to measured intermetallics also finds, with a wide scatter. That changes its energy above the hull only where elemental Sn is a competing phase."], "structure": {"cell": {"a": 4.337, "c": 26.846}, "sites": [["Rh", "6c", 0, 0, 0.0955], ["Zn", "3a", 0, 0, 0], ["Sn", "6c", 0, 0, 0.2], ["Sn", "6c", 0, 0, 0.3895]], "relaxed_in": "r²SCAN", "before_relaxation": {"source": "a calculated one from the Alexandria database", "space_group": "R-3m", "cell": {"a": 4.373, "c": 27.189}, "sites": [["Rh", "6c", 0, 0, 0.0956], ["Zn", "3a", 0, 0, 0], ["Sn", "6c", 0, 0, 0.1997], ["Sn", "6c", 0, 0, 0.3889]]}}, "values": {"formation_energy_eV_per_atom": -0.324, "energy_above_hull_meV_per_atom": 41, "cohesive_energy_eV_per_atom": 3.95, "band_gap_eV": 0.0, "states_at_fermi_level_per_eV_per_atom": 0.37, "unenhanced_sommerfeld_coefficient_mJ_per_K2_per_mol_of_atoms": 0.88, "density_g_per_cm3": 8.5, "volume_Å3_per_atom": 20.82, "magnetic_order": "none", "formation_energy_with_spin_orbit_eV_per_atom": -0.32, "band_gap_with_spin_orbit_eV": 0.0, "states_at_fermi_level_with_spin_orbit_per_eV_per_atom": 0.37, "dimensions_of_bonding": 3, "is_polar": false, "nearest_neighbours_Å": {"Rh–Zn": 2.56, "Rh–Sn": 2.7}, "neighbours": {"Rh": "1 Zn at 2.56 Å and 7 Sn (3 at 2.70, 3 at 2.72 and 1 at 2.81 Å)", "Zn": "2 Rh at 2.56 Å (180° apart) and 6 Sn at 2.92 Å", "Sn1": "4 Rh (3 at 2.70 and 1 at 2.81 Å) and 6 Sn (3 at 3.08 and 3 at 3.25 Å)", "Sn2": "3 Rh at 2.72 Å, 3 Zn at 2.92 Å and 3 Sn at 3.25 Å"}, "lowest_mixture_of_other_formulas": [{"formula": "RhSn2", "space_group": "Fm-3m", "share_of_atoms": 0.714, "formation_energy_eV_per_atom": -0.407, "structure_is_by_analogy": true}, {"formula": "RhZn3", "space_group": "I4/mmm", "share_of_atoms": 0.191, "formation_energy_eV_per_atom": -0.386, "structure_is_from": "Alexandria"}, {"formula": "Sn", "share_of_atoms": 0.095}], "energy_above_that_mixture_meV_per_atom": 41}, "notes_on_the_results": {"notes": ["No lower state came from starting with parallel spins."]}, "run_times": {"relaxation_and_ground_state": ["The learned potential PET-MAD, first guess at the structure, which DFT may not use (7 atoms): 14 s on 4 vCPUs (AMD EPYC).", "r²SCAN single point, 5 runs (7 atoms): from 7 s (81 k-points, spin-polarised) to 14 s (722 k-points) on 4 vCPUs (AMD EPYC), summing to 51 s.", "r²SCAN relaxation (7 atoms, 338 k-points, 5 steps): 16 s on 4 vCPUs (AMD EPYC).", "r²SCAN single point with band energies (7 atoms, 392 k-points, bands at 156 k-points): 19 s on 4 vCPUs (AMD EPYC).", "r²SCAN single point with density of states (7 atoms, 196 k-points, 1,568-point k-mesh for the density of states): 13 s on 4 vCPUs (AMD EPYC).", "r²SCAN+SOC single point with density of states (7 atoms, 196 k-points, 1,568-point k-mesh for the density of states): 16 s on 16 vCPUs (AMD EPYC).", "Together these used 12 vCPU-minutes."]}}